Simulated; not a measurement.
{"formula": "CeRhAl", "space_group": "Pnma", "property": "magnetic moments under pressure", "method": {"name": "r²SCAN, from cells of slightly less and more volume with the shape and atoms relaxed, at 0 K", "program": "dft", "known_error": "In our tests of r²SCAN on three strongly magnetic metals, the net moment's fall with pressure was within 12% of the measured one in two of them, but three times too small in YFe₂, and in 29 crystals whose d ln m/d ln V was 1 or more, another meta-GGA found no magnetic order in half, and typically differed by a factor of two in the rest."}, "notes": ["The remaining notes are on the crystal's structure and ground state.", "r²SCAN leaves the 4f electron of trivalent Ce at the Fermi level, which can make an insulator a metal. A partly filled 4f shell has several states in r²SCAN, and a calculation can end in one that is up to 0.1 eV per atom above the lowest.", "r²SCAN can give a metal moments that are too large, or that the real one lacks, and can choose the wrong order."], "caution": "The crystal's structure or ground state is in some doubt; see the notes after the results.", "values": {"log_moment_slope_with_log_volume": null, "hydrostatic_bulk_modulus_GPa": null}, "structure": {"cell": {"a": 7.108, "b": 4.236, "c": 15.767}, "sites": [["Ce", "4c", 0.026, 0.25, 0.2201], ["Ce", "4c", 0.1536, 0.25, 0.4403], ["Rh", "4c", 0.2114, 0.25, 0.0777], ["Rh", "4c", 0.2664, 0.25, 0.8174], ["Al", "4c", 0.0069, 0.25, 0.9392], ["Al", "4c", 0.1481, 0.25, 0.6499]], "relaxed_in": "r²SCAN", "starting_structure": "a calculated one from the Materials Project"}, "ground_state": {"method": "r²SCAN", "program": "dft", "energy_above_hull_meV_per_atom": 0, "magnetic_order": "ferromagnetic", "kind_of_order_is_decided_in_this_method": false}, "notes_on_the_results": {"notes": ["Under pressure the energy jumps in a strained cell, as it does where the electrons end in another state, so the numbers that follow may be far off, and don't count as results. With 2% less and more volume (steps of 0.02 in ln V), and the shape and atoms relaxed, in the same magnetic order, the pressure changes by +1.89 and −1.78 GPa, which is a bulk modulus of 91.8 GPa. Each 1% of volume changes a by 0.51%, b by 0.15% and c by 0.34%. The integral of the spin density's size, which is 0.25 μB per atom, changes by −10.50% when squeezed and by +12.31% when stretched, so d ln m/d ln V is 5.70. The net moment changes by −0.055 and +0.090 μB per formula unit.", "The remaining notes are on the crystal's structure and ground state.", "The magnetic order is undecided, since the lowest states are too close to rank with confidence."]}, "run_times": {"this_property": ["r²SCAN relaxation in a fixed cell, 8 runs (24 atoms, 216 k-points, spin-polarised): from 13 min to 28 min (both of those: 7 steps) on 16 vCPUs (AMD EPYC), summing to 2.5 h."]}}